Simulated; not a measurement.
{"formula": "Ni2CuSi4", "space_group": "R-3m", "property": "electric field gradients and quadrupole couplings", "method": {"name": "r²SCAN", "program": "our DFT code", "known_error": "In our tests on 74 crystals, 83 quadrupole couplings of various elements lay typically 10% from the measured ones, and within 25% four times in five, though small ones can be far off."}, "notes": ["The gradients are for atoms at rest. Vzz is the tensor's principal value of largest size. A coupling is the size of eQVzz/h, for the isotope's tabulated quadrupole moment Q (Stone, IAEA, INDC(NDS)-0833, 2021). A site's number counts its element's sites in the structure's order.", "The gradient at Ni is less sure than the known error says. In our repeats of gradients over 0.3 × 10²¹ V/m² that passed our other checks, our DFT code's and VASP's sizes differed by over a quarter at 17 of 48 sites of Ni and 12 of 44 of Ir, against 4% of all others."], "caution": "Some of these results are doubtful; see the notes after them.", "structure": {"cell": {"a": 3.695, "c": 23.415}, "sites": [["Ni", "6c", 0, 0, 0.1009], ["Cu", "3a", 0, 0, 0], ["Si", "6c", 0, 0, 0.199], ["Si", "6c", 0, 0, 0.3933]], "relaxed_in": "r²SCAN", "starting_structure": "a calculated one from the Alexandria database"}, "values": {"sites": {"Ni": {"Vzz_1e21_V_per_m2": 0.83, "asymmetry": 0.0, "isotope": "61Ni", "quadrupole_coupling_size_MHz": 3.24, "highest_NQR_line_MHz": 1.62}, "Cu": {"Vzz_1e21_V_per_m2": -6.29, "asymmetry": 0.0, "Vzz_axis": "along c (towards a neighbouring Ni)", "isotope": "63Cu", "quadrupole_coupling_size_MHz": 33.4, "highest_NQR_line_MHz": 16.7}, "Si1": {"Vzz_1e21_V_per_m2": 0.51, "asymmetry": 0.0}, "Si2": {"Vzz_1e21_V_per_m2": 3.09, "asymmetry": 0.0}}}, "ground_state": {"method": "r²SCAN", "program": "our DFT code", "energy_above_hull_meV_per_atom": 31, "magnetic_order": "none"}, "notes_on_the_results": {"notes": ["By Löwdin's projections, Cu's d orbitals hold 9.66 electrons, and dxy + dx²−y² − (dxz + dyz)/2 − dz² is +0.01, with z along the axis of Vzz. These counts move charge from anions to cations, so they compare only between sites with like neighbours, and to about 0.03 electron. A positive imbalance makes Vzz more positive, but uneven p orbitals, which aren't counted, often outweigh it.", "At Ni, Si1 and Si2, a coarser mesh of k-points may change the gradient by up to a quarter, or by 0.04 × 10²¹ V/m² where it is small."]}, "run_times": {"this_property": ["Our DFT code, r²SCAN single point with electric field gradients, 2 runs (7 atoms): 9 s (2,646 k-points) and 19 s (5,324 k-points) on 16 vCPUs (AMD EPYC).", "Our DFT code, r²SCAN single point (7 atoms, 1,323 k-points): 22 s on 4 vCPUs (AMD EPYC).", "Together these used 8.9 vCPU-minutes."]}}